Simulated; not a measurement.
{"formula": "SrTi11O20", "space_group": "P-1", "property": "surface energy and band edges", "of": {"face": "(1 0 0)", "termination": "2 O (out of 12 O), with O at 0.21 Å, O at 0.37 Å, Ti at 0.93 Å, 3 Ti at 1.29 Å, 10 O (out of 12 O) at 2.38 Å and 6 Ti at 3.39 Å beneath it as cut"}, "method": {"name": "r²SCAN+U (U = 1.4 eV on Ti) on a slab", "program": "dft"}, "notes": ["The cut isn't flat, but goes round some atoms.", "The cut breaks 11.7 Ti–O (1.84 to 2.07 Å) and 5.8 Sr–O (2.60 to 2.79 Å) bonds per nm², for the two new faces together.", "In the slab, the orbitals that have a U started from the crystal's own filling. The free atoms were slightly shaken. The outer ions' other fillings weren't searched, and one may lie lower.", "The slab is bare and stoichiometric. A learned potential (PET-OMat) chose its cut and starting positions, from which r²SCAN+U relaxed it, with its middle held.", "The remaining notes are on the crystal's structure and ground state.", "r²SCAN+U can choose the wrong magnetic order, or give one to a crystal that really has none.", "A U can give moments to a compound with one d electron that really has none, as it does the metal SrVO₃, and VO₂, whose ions really pair."], "caution": "Some of these results are doubtful; see the notes after them.", "structure": {"cell": {"a": 7.186, "b": 7.738, "c": 13.26, "alpha": 90.49, "beta": 92.9, "gamma": 103.87}, "sites": [["Sr", "2i", 0.0408, 0.1805, 0.2353], ["Ti", "2i", 0.1361, 0.3588, 0.7145], ["Ti", "2i", 0.1756, 0.5712, 0.072], ["Ti", "2i", 0.1766, 0.4224, 0.4863], ["Ti", "2i", 0.1912, 0.0616, 0.5688], ["Ti", "2i", 0.1843, 0.2841, 0.9184], ["Ti", "2i", 0.1857, 0.9248, 1.0007], ["Ti", "2i", 0.2013, 0.8073, 0.4206], ["Ti", "2i", 0.4623, 0.5682, 0.2911], ["Ti", "2i", 0.4832, 0.775, 0.6311], ["Ti", "2i", 0.4899, 0.0645, 0.7943], ["Ti", "2i", 0.4876, 0.7037, 0.8745], ["O", "2i", 0.0047, 0.8359, 0.5265], ["O", "2i", 0.0034, 0.321, 0.0279], ["O", "2i", 0.0044, 0.3971, 0.8267], ["O", "2i", 0.0042, 0.1202, 0.6699], ["O", "2i", 0.0022, 0.5527, 0.3976], ["O", "2i", 0.0257, 0.0445, 0.905], ["O", "2i", 0.3239, 0.6748, 0.5154], ["O", "2i", 0.3161, 0.9542, 0.6683], ["O", "2i", 0.3308, 0.8811, 0.8735], ["O", "2i", 0.3172, 0.3222, 0.6004], ["O", "2i", 0.3255, 0.5341, 0.9532], ["O", "2i", 0.3181, 0.3853, 0.3703], ["O", "2i", 0.3348, 0.1829, 0.027], ["O", "2i", 0.3383, 0.4519, 0.1697], ["O", "2i", 0.3407, 0.8256, 0.0994], ["O", "2i", 0.3343, 0.0523, 0.4517], ["O", "2i", 0.3374, 0.2569, 0.7969], ["O", "2i", 0.3457, 0.5832, 0.7348], ["O", "2i", 0.3588, 0.7643, 0.3044], ["O", "2i", 0.382, 0.1202, 0.2344]], "relaxed_in": "r²SCAN+U (U = 1.4 eV on Ti)", "starting_structure": "a calculated one from the Materials Project", "slab": {"atoms": 128, "thickness_A": 13.9, "surface_cell": {"a": 7.74, "b": 13.26, "gamma": 90.5}}}, "values": {"surface_energy_J_per_m2": null, "ionisation_energy_eV": null, "electron_affinity_eV": null}, "ground_state": {"method": "r²SCAN+U", "program": "dft", "energy_above_hull_meV_per_atom": 4, "magnetic_order": "antiferromagnetic"}, "notes_on_the_results": {"notes": ["The slab, or the cell that it's set against, may not have kept the crystal's state of spins and orbitals. So its figures are unreliable, and none is given as a value."], "on_the_method": {"known_error": "None applies, since it gives no value."}}, "run_times": {"this_property": ["The learned potential PET-OMat, first guess at the structure, which DFT may not use (128 atoms): 20 s on 4 vCPUs (AMD EPYC).", "The learned potential PET-OMat, screening and relaxations of candidate slabs, 4 runs: from 11 s (at most 96 atoms) to 6.4 min (at most 200 atoms, 2 faces) on 16 vCPUs (AMD EPYC), summing to 11 min.", "r²SCAN+U single point (256 atoms, 8 k-points, spin-polarised, cell with vacuum): 52 min on 32 vCPUs (AMD EPYC).", "r²SCAN+U single point, 4 runs (128 atoms, spin-polarised): from 3.7 min (24 k-points) to 5.7 min (12 k-points, cell with vacuum) on 16 vCPUs (AMD EPYC), summing to 18 min.", "r²SCAN+U relaxation in a fixed cell, 2 runs (128 atoms, 6 k-points, spin-polarised, cell with vacuum): 13 min (9 steps) and 61 min (20 steps) on 16 vCPUs.", "r²SCAN+U relaxation in a fixed cell, 2 runs (128 atoms, spin-polarised, 8 steps): 12 min (24 k-points) and 16 min (36 k-points) on 32 vCPUs (AMD EPYC).", "r²SCAN+U single point with band energies, 2 runs (128 atoms, bands at 1 k-point, spin-polarised): 63 s (4 k-points) and 2.5 min (16 k-points) on 16 vCPUs (AMD EPYC).", "HSE06 single point with band energies (128 atoms, 4 k-points, bands at 2 k-points, spin-polarised): 17 min on 32 vCPUs (Intel Xeon).", "Together these used 80 vCPU-hours.", "These runs were for 2 cuts of its faces together."]}}